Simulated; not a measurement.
{"formula": "CaCu3Rh4O12", "space_group": "Im-3", "property": "magnetic ordering temperature, exchange couplings and magnons", "method": {"name": "r²SCAN linear response, with a classical Monte Carlo", "program": "The DFT code and UppASD 6.0.2"}, "notes": ["These values belong to the calculated collinear order, which may well not be the real one, and another order would have others.", "The spins are turned slightly, with all the electrons free to relax, and the energy is mapped on E = −Σ J e·e over pairs of unit vectors, so a positive J favours parallel spins.", "The Curie–Weiss temperature is much rougher than an ordering temperature, and can have the wrong sign where couplings compete.", "A coupling's neighbours are the number of such pairs that an atom of its first site has, on average.", "The remaining notes are on the crystal's structure and ground state.", "The measured crystal that matches it was made under high pressure, and may be only metastable at normal pressure.", "r²SCAN binds monovalent Cu in oxides too weakly against divalent Cu and the metal, by about 0.1 eV for each Cu atom in our test against measurement. So it makes Cu₂O unstable against CuO and Cu, though the real one is stable.", "Without a U, r²SCAN can turn an insulating oxide or halide with moments into a metal.", "r²SCAN can give a metal moments that are too large, or that the real one lacks, and can choose the wrong order."], "caution": "Some of these results are doubtful; see the notes after them.", "structure": {"cell": {"a": 7.387}, "sites": [["Ca", "2a", 0, 0, 0], ["Cu", "6b", 0, 0.5, 0.5], ["Rh", "8c", 0.25, 0.25, 0.25], ["O", "24g", 0, 0.1672, 0.3108]], "relaxed_in": "r²SCAN", "starting_structure": "a measured one from the Crystallography Open Database"}, "values": {"curie_temperature_K": 56, "mean_field_temperature_K": 70, "curie_weiss_temperature_K": 70, "model_keeps_the_order": true, "magnon_bandwidth_meV": 232, "spin_wave_stiffness_meV_Å2": 584, "exchange_stiffness_pJ_per_m": 1.2, "mean_spins_with_what_they_induce_μB": {"Rh": 0.25}, "chief_couplings": [{"pair": "Rh–Rh", "distance_Å": 3.69, "neighbours": 6, "J_meV": 2.47}, {"pair": "Rh–Rh", "distance_Å": 5.22, "neighbours": 6, "J_meV": -0.07}, {"pair": "Rh–Rh", "distance_Å": 5.22, "neighbours": 6, "J_meV": -0.04}, {"pair": "Rh–Rh", "distance_Å": 6.4, "neighbours": 6, "J_meV": -0.08}, {"pair": "Rh–Rh", "distance_Å": 6.4, "neighbours": 2, "J_meV": 0.0}, {"pair": "Rh–Rh", "distance_Å": 7.39, "neighbours": 6, "J_meV": 0.72}]}, "ground_state": {"method": "r²SCAN", "program": "dft", "energy_above_hull_meV_per_atom": 9, "magnetic_order": "ferromagnetic"}, "notes_on_the_results": {"notes": ["No d or f shell in it has a moment of over 0.25 μB, so the model takes the atoms with the largest moments for its spins. Such moments needn't act as rigid spins, so its temperatures may be far off.", "An oxide or a halide without a gap is often a false metal, whose couplings can be far from the real crystal's.", "In this calculation it is a metal.", "All of one atom's couplings add up to: Rh +18.0 meV. The model fades them out between 12 and 24 Å, and each sum is of the faded ones, though the chief couplings are given whole.", "In the model this order is stable against every small turn, so no spiral, canting or other order lies lower.", "Moments this small change their size as they turn, which the model leaves out, so the temperatures may be wrong by a factor of two or more.", "The magnons are from linear spin-wave theory without anisotropy. The higher magnons would be broadened by the electrons' spin flips. The model holds these small moments at a fixed size, so its magnons may be far off.", "The response is on a k-mesh of 512 points, with a smearing of 0.1 eV.", "A metal's distant couplings converge slowly. In our test on 142 metals of up to 16 atoms, by the force theorem, a k-mesh 1.5 times as fine, with the couplings faded out by 36 Å, changed the mean-field temperature by a median 1%. It changed those stiffnesses and magnon speeds that we would give as values by a median 3%, and one in ten by over 14%, and it reversed the order's stability against small turns in 9 of the metals.", "The remaining notes are on the crystal's structure and ground state.", "The ground state's band gap isn't given, since it didn't pass our checks.", "The Rh ions lie on a symmetry axis and, by a rough count from the net moment, may have their d level partly filled. Uniform strains that split it led to no clearly lower state, but no run started from a Jahn–Teller distortion that alternates from ion to ion. So r²SCAN could have missed a gap that needs such a distortion, or an order of the orbitals or charges."]}, "run_times": {"this_property": ["r²SCAN single point (20 atoms, 5×5×5 k-mesh, spin-polarised, light settings): 13 s on 4 vCPUs (AMD EPYC).", "r²SCAN single point with exchange couplings (20 atoms, 8×8×8 k-mesh, spin-polarised): 7.2 min on 8 vCPUs (Intel Xeon).", "UppASD, classical Heisenberg Monte Carlo temperature scan with the model's ground state and spin waves (4 spins and 2,376 couplings per cell, supercells of some thousands of spins): 4.2 min on 2 vCPUs (AMD EPYC).", "Together these used 67 vCPU-minutes."]}}